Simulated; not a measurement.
{"formula": "ScHfCr4", "space_group": "F222", "property": "magnetic moments under pressure", "method": {"name": "r²SCAN, from cells of slightly less and more volume with the shape and atoms relaxed, at 0 K", "program": "dft", "known_error": "In our tests of r²SCAN on three strongly magnetic metals, the net moment's fall with pressure was within 12% of the measured one in two of them, but three times too small in YFe₂, and in 29 crystals whose d ln m/d ln V was 1 or more, another meta-GGA found no magnetic order in half, and typically differed by a factor of two in the rest."}, "notes": ["r²SCAN can give V, Cr or Mn moments that are too large, or that the real metal lacks, and may then make it far too soft. In one test, on ten metals in which a third or more of the atoms were of those elements and had at least 1 μB, three bulk moduli were 24 to 43% below the measured ones, and the rest within 18%.", "The values leave out spin–orbit coupling.", "The remaining notes are on the crystal's structure and ground state.", "r²SCAN puts the magnetic metals Cr, Fe and Co too low in energy beside many of their compounds, so one that has been made can seem unstable, most of all where that element is among its competing phases.", "r²SCAN can give a metal moments that are too large, or that the real one lacks, and can choose the wrong order.", "r²SCAN's large moments on Cr made several metals' volumes over 5% too large in our tests."], "values": {"log_moment_slope_with_log_volume": 1.65, "hydrostatic_bulk_modulus_GPa": 58.8}, "structure": {"cell": {"a": 7.19, "b": 7.372, "c": 7.771}, "sites": [["Sc", "4a", 0, 0, 0], ["Hf", "4c", 0.25, 0.25, 0.25], ["Cr", "16k", 0.1106, 0.1361, 0.6259]], "relaxed_in": "r²SCAN", "starting_structure": "a calculated one from the Alexandria database"}, "ground_state": {"method": "r²SCAN", "program": "dft", "energy_above_hull_meV_per_atom": 157, "magnetic_order": "antiferromagnetic"}, "notes_on_the_results": {"notes": ["With 2% less and more volume (steps of 0.02 in ln V), and the shape and atoms relaxed, in the same magnetic order, the pressure changes by +1.13 and −1.22 GPa, which is a bulk modulus of 58.8 GPa. Each 1% of volume changes a by 0.25%, b by 0.40% and c by 0.34%.", "The integral of the spin density's size, which is 2.32 μB per atom, changes by −3.54% when squeezed and by +3.04% when stretched, so d ln m/d ln V is 1.65.", "The remaining notes are on the crystal's structure and ground state.", "The crystal's relaxation began in space group F-43m with 6 atoms in the primitive cell, and didn't keep that symmetry."]}, "run_times": {"this_property": ["r²SCAN relaxation in a fixed cell, 8 runs (12 atoms, 500 k-points, spin-polarised): from 61 s (1 step) to 3.1 min (3 steps) on 16 vCPUs, summing to 14 min."]}}